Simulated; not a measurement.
{"formula": "Sc3Rh5", "space_group": "Cmmm", "property": "Bader charges", "method": {"name": "r²SCAN, with Bader's analysis of the density", "program": "our DFT code", "known_error": "In our tests on over 100 crystals, our DFT code's and VASP's mean charges of an element differed by 0.01 e in the median, and by about 0.3 e at most, in perchlorates, where our DFT code's match a calculation with all the electrons."}, "notes": ["Sites are numbered by element in the order of the structure's list, and are given only where an element's atoms differ by 0.05 e or more.", "A Bader charge is not an oxidation state: in a salt it's usually smaller, and in an alloy it also counts how the atoms share the space.", "Our own script averages the atoms' charges, and gives any maximum of the density on a bond between two like atoms of a non-metal or metalloid to those atoms.", "Electrons between the atoms, as in an electride, count as an atom's unless the density has a maximum there."], "values": {"mean_charges_e": {"Sc": 1.57, "Rh": -0.94}, "charges_of_unlike_sites_e": {"Sc1": 1.53, "Sc2": 1.58, "Rh1": -0.59, "Rh2": -0.99, "Rh3": -1.06}, "mean_basin_volumes_Å3": {"Sc": 9.7, "Rh": 19.2}}, "structure": {"cell": {"a": 7.058, "b": 8.406, "c": 4.22}, "sites": [["Sc", "2a", 0, 0, 0], ["Sc", "4j", 0, 0.286, 0.5], ["Rh", "2b", 0.5, 0, 0], ["Rh", "4e", 0.25, 0.25, 0], ["Rh", "4h", 0.2211, 0, 0.5]], "relaxed_in": "r²SCAN", "starting_structure": "a calculated one from the Alexandria database"}, "ground_state": {"method": "r²SCAN", "program": "our DFT code", "energy_above_hull_meV_per_atom": 43, "magnetic_order": "none"}, "run_times": {"this_property": ["Our DFT code, r²SCAN single point with Bader charges (8 atoms, 686 k-points): 27 s on 4 vCPUs (AMD EPYC)."]}}